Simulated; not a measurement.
{"formula": "NaTlSr2I6", "space_group": "R3", "property": "electric field gradients and quadrupole couplings", "method": {"name": "r²SCAN+rVV10", "program": "dft", "known_error": "In our tests on 74 crystals, 83 quadrupole couplings of various elements lay typically 10% from the measured ones, and within 25% four times in five, though small ones can be far off."}, "notes": ["The gradients are for atoms at rest. Vzz is the tensor's principal value of largest size. A coupling is the size of eQVzz/h, for the isotope's tabulated quadrupole moment Q (Stone, IAEA, INDC(NDS)-0833, 2021). A site's number counts its element's sites in the structure's order.", "Spin–orbit coupling is left out, which can move the gradients at and beside Tl and I. In our tests it moved some heavy elements' by next to nothing, and Bi's in Bi₂Se₃ by over half.", "We haven't compared a gradient at Tl with measurement, so the known error doesn't cover it.", "The remaining notes are on the crystal's structure and ground state.", "Without spin–orbit coupling, the gap in r²SCAN+rVV10 of a halide of Tl or Pb is typically about 10% too narrow.", "With spin–orbit coupling a gap in r²SCAN+rVV10 is usually too narrow, so it needn't be nearer the real one than the gap without."], "structure": {"cell": {"a": 8.277, "c": 22.287}, "sites": [["Na", "3a", 0, 0, 0], ["Tl", "3a", 0, 0, 0.4921], ["Sr", "3a", 0, 0, 0.1919], ["Sr", "3a", 0, 0, 0.6848], ["I", "9b", 0.0099, 0.3474, 0.2639], ["I", "9b", 0.0479, 0.6935, 0.7613]], "relaxed_in": "r²SCAN+rVV10", "starting_structure": "a calculated one from the Alexandria database"}, "values": {"sites": {"Na": {"Vzz_1e21_V_per_m2": 0.045, "asymmetry": 0.0, "isotope": "23Na", "quadrupole_coupling_size_MHz": 0.112, "highest_NQR_line_MHz": 0.056}, "Tl": {"Vzz_1e21_V_per_m2": 2.96, "asymmetry": 0.0}, "Sr1": {"Vzz_1e21_V_per_m2": 0.074, "asymmetry": 0.0, "isotope": "87Sr", "quadrupole_coupling_size_MHz": 0.549, "highest_NQR_line_MHz": 0.091}, "Sr2": {"Vzz_1e21_V_per_m2": 0.49, "asymmetry": 0.0, "isotope": "87Sr", "quadrupole_coupling_size_MHz": 3.58, "highest_NQR_line_MHz": 0.596}, "I1": {"Vzz_1e21_V_per_m2": -9.55, "asymmetry": 0.5, "Vzz_axis": "at 80° to its shortest bond (to Na)", "isotope": "127I", "quadrupole_coupling_size_MHz": 159, "highest_NQR_line_MHz": 45.6}, "I2": {"Vzz_1e21_V_per_m2": -9.98, "asymmetry": 0.78, "Vzz_axis": "at 77° to its shortest bond (to Sr)", "isotope": "127I", "quadrupole_coupling_size_MHz": 166, "highest_NQR_line_MHz": 45.6}}}, "ground_state": {"method": "r²SCAN+rVV10", "program": "dft", "energy_above_hull_meV_per_atom": 48, "magnetic_order": "none"}, "notes_on_the_results": {"notes": ["By Löwdin's projections, I1's p orbital along the axis of Vzz holds 1.85 electrons, and the two across it 1.79 each on average; I2's p orbital along the axis of Vzz holds 1.86 electrons, and the two across it 1.77 each on average. These counts move charge from anions to cations, so they compare only between sites with like neighbours, and to about 0.03 electron. In our tests an imbalance of under 0.2 electron followed the gradient poorly."]}, "run_times": {"this_property": ["r²SCAN+rVV10 single point with electric field gradients (10 atoms, 98 k-points): 72 s on 4 vCPUs (Intel Xeon).", "r²SCAN+rVV10 single point (10 atoms, 98 k-points): 71 s on 4 vCPUs (Intel Xeon).", "Together these used 9.5 vCPU-minutes."]}}